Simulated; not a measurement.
{"formula": "Cs4PbBr6", "space_group": "R-3c", "property": "relaxed structure and ground state", "method": {"name": "optB88-vdW", "program": "VASP 6.6.1", "in_general": "The crystal is relaxed with density functional theory in VASP, a plane-wave PAW code, using optB88-vdW, a nonlocal van der Waals functional, with spin. DFT starts from a learned potential's guess (PET-MAD or PET-OMat) where that lies near the starting structure, and from the starting structure too where the guess goes far. A few collinear magnetic orders are tried wherever a moment survives, and the relaxation keeps the starting symmetry unless such an order lowers it. All this is at 0 K, for perfectly ordered crystals, without zero-point energy, spin–orbit coupling or a Hubbard U. VASP gives the energies, forces and stresses, and our own optimiser moves the atoms and the cell, with the stress corrected for the finite cutoff.", "caveats": ["Spin–orbit coupling, which is left out, may narrow this gap. In our tests on 186 insulators with lead, pooled over methods from PBE and r²SCAN to hybrids and G₀W₀, it took 0.3 eV off the gap in the median, and up to 1.4."]}, "structure": {"cell": {"a": 13.634, "c": 17.271}, "sites": [["Cs", "6a", 0, 0, 0.25], ["Cs", "18e", 0.3783, 0, 0.25], ["Pb", "6b", 0, 0, 0], ["Br", "36f", 0.0311, 0.1963, 0.3971]], "relaxed_in": "optB88-vdW", "starting_structure": "a measured one from the Crystallography Open Database", "before_relaxation": {"space_group": "R-3c", "cell": {"a": 13.722, "c": 17.299}, "sites": [["Cs", "6a", 0, 0, 0.25], ["Cs", "18e", 0.3751, 0, 0.25], ["Pb", "6b", 0, 0, 0], ["Br", "36f", 0.029, 0.1926, 0.3985]]}}, "values": {"volume_Å3_per_atom": 42.13, "density_g_per_cm3": 4.37, "formation_energy_eV_per_atom": -1.683, "band_gap_eV": 3.81, "least_direct_gap_eV": 3.81, "magnetic_order": "none"}, "measured": ["Measured at an unlisted temperature: a = 13.722 Å and c = 17.299 Å (Chemistry of Materials, 2017; COD 4002857). The relaxed volume is 1.4% smaller. In the measured cell, the relaxed fractional coordinates put every atom within 0.05 Å of its measured place."], "notes_on_the_results": {"notes": ["Relaxed Cs₄PbBr₆: space group R-3c, 22 atoms in the primitive cell, 42.13 Å³ per atom, 4.37 g/cm³", "Neighbours: Cs1 has 6 Br at 3.56 Å [distorted CsBr₆ trigonal prism]. Cs2 has 8 Br at 3.67 to 3.79 Å. Pb has 6 Br at 3.06 Å [PbBr₆ octahedron]. Br has 1 Pb at 3.06 Å and 5 Cs at 3.56 to 3.79 Å.", "Formation energy: −1.683 eV per atom, from bcc Cs (space group Im-3m), fcc Pb (space group Fm-3m) and solid Br₂ (space group Cmce).", "Magnetism: no moments survive from a start with parallel spins.", "Band gap (optB88-vdW): 3.81 eV, direct, at Γ. Spin–orbit coupling, which is left out, may narrow this gap. In our tests on 186 insulators with lead, pooled over methods from PBE and r²SCAN to hybrids and G₀W₀, it took 0.3 eV off the gap in the median, and up to 1.4."]}, "run_times": {"this_calculation": ["The learned potential PET-MAD, first guess at the structure, which DFT may not use (22 atoms): 13 s on 4 vCPUs (AMD EPYC).", "VASP, optB88-vdW single point (22 atoms, 2×2×2 k-mesh, spin-polarised, light settings): 87 s on 32 vCPUs (Intel Xeon).", "The learned potential PET-OMat, finite-difference Hessian to precondition DFT's relaxation, 2 runs (22 atoms): 12 to 16 s each on 4 vCPUs (AMD EPYC).", "VASP, optB88-vdW relaxation, 2 runs (22 atoms): 4.5 min (3×3×3 k-mesh, 3 steps) and 4.8 min (2×2×2 k-mesh, 4 steps) on 32 vCPUs (AMD EPYC).", "VASP, optB88-vdW single point with band energies (22 atoms, 3×3×3 k-mesh, bands at 30 k-points): 6.0 min on 32 vCPUs (AMD EPYC).", "Together these used 8.9 vCPU-hours."]}}